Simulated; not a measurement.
{"formula": "RbNaHg2I6", "space_group": "R3", "property": "relaxed structure and formation energy", "method": {"name": "r²SCAN+rVV10", "program": "dft"}, "notes": ["The values with spin–orbit coupling rest on a further run, with no atom moved. All the others leave it out.", "The hull is built from a list of measured and predicted phases of these elements, in the same method. Most of those were relaxed by a learned potential and then loosely by DFT, which in a few left the potential's cell as it was.", "A label such as Hg1 counts that element's sites, in the structure's order.", "The formation energy is relative to bcc Rb, bcc Na, solid Hg and solid I₂.", "Our list of phases has no other structure of this formula, so none was compared.", "The gap of a halide in r²SCAN+rVV10 is typically 25 to 35% too narrow, by our tests.", "With spin–orbit coupling a gap in r²SCAN+rVV10 is usually too narrow, so it needn't be nearer the real one than the gap without."], "caution": "Some of these results are doubtful; see the notes after them.", "structure": {"cell": {"a": 8.242, "c": 21.822}, "sites": [["Rb", "3a", 0, 0, 0], ["Na", "3a", 0, 0, 0.4921], ["Hg", "3a", 0, 0, 0.2272], ["Hg", "3a", 0, 0, 0.7309], ["I", "9b", 0.0528, 0.302, 0.388], ["I", "9b", -0.0269, 0.6563, 0.2163]], "relaxed_in": "r²SCAN+rVV10", "before_relaxation": {"source": "a calculated one from the Alexandria database", "space_group": "R3", "cell": {"a": 8.178, "c": 26.186}, "sites": [["Rb", "3a", 0, 0, 0], ["Na", "3a", 0, 0, 0.5], ["Hg", "3a", 0, 0, 0.2386], ["Hg", "3a", 0, 0, 0.758], ["I", "9b", 0.0144, 0.3133, 0.4209], ["I", "9b", 0.0211, 0.6734, 0.2413]]}}, "values": {"formation_energy_eV_per_atom": -0.786, "energy_above_hull_meV_per_atom": 58, "cohesive_energy_eV_per_atom": 2.0, "band_gap_eV": 2.34, "gap_is_direct": true, "least_direct_gap_eV": 2.34, "density_g_per_cm3": 4.93, "volume_Å3_per_atom": 42.8, "magnetic_order": "none", "formation_energy_with_spin_orbit_eV_per_atom": -0.781, "band_gap_with_spin_orbit_eV": 2.08, "least_direct_gap_with_spin_orbit_eV": 2.08, "dimensions_of_bonding": 3, "is_polar": true, "nearest_neighbours_Å": {"Hg–I": 2.73, "Na–I": 3.18, "Rb–I": 3.53}, "neighbours": {"Rb": "6 I (3 at 3.53 and 3 at 3.64 Å) [RbI₆ octahedron, angles 76 to 109°]", "Na": "6 I (3 at 3.18 and 3 at 3.24 Å) [NaI₆ octahedron, angles 76 to 105°]", "Hg1": "3 I at 2.74 Å [HgI₃ trigonal plane]", "Hg2": "3 I at 2.73 Å [HgI₃ trigonal plane]", "I1": "1 Hg at 2.73 Å, 1 Na at 3.24 Å and 1 Rb at 3.53 Å", "I2": "1 Hg at 2.74 Å, 1 Na at 3.18 Å and 1 Rb at 3.64 Å"}, "lowest_mixture_of_other_formulas": [{"formula": "RbHgI3", "space_group": "P2_1/c", "share_of_atoms": 0.5, "formation_energy_eV_per_atom": -0.901, "structure_is_from": "Alexandria"}, {"formula": "HgI2", "space_group": "Cmc2_1", "share_of_atoms": 0.3, "formation_energy_eV_per_atom": -0.332, "structure_is_from": "the Materials Project"}, {"formula": "NaI", "space_group": "Fm-3m", "share_of_atoms": 0.2, "formation_energy_eV_per_atom": -1.472, "structure_is_from": "the Materials Project"}], "energy_above_that_mixture_meV_per_atom": 58}, "notes_on_the_results": {"notes": ["DFT reaches this structure both by itself and after a learned potential has taken the relaxation's first steps. No distortion of lower symmetry was looked for, except any that an order of spins or orbitals brings, so the crystal may be unstable against one.", "The crystal's relaxation moved far from the starting structure.", "Through its 6 I, Na shares corners with 6 Hg. Through its 3 I, each Hg shares corners with 3 Na. That count leaves out Rb.", "No moments survive from a start with parallel spins.", "The band gap is direct, at Γ."], "on_the_method": {"known_error": "On compounds with a large volume per atom in our tests, it missed measured formation enthalpies by 0.06 eV per atom and volumes by 1.7% on average. Its competing phases and elements may have used any of our builds. Put on one zero, their energies agreed within 0.13 meV per atom in nine of ten, but about one magnetic run in fifty ended in another state."}}, "run_times": {"relaxation_and_ground_state": ["The learned potential PET-MAD, first guess at the structure, which DFT may not use (10 atoms): 14 s on 4 vCPUs (AMD EPYC).", "r²SCAN+rVV10 single point, 3 runs (10 atoms): from 17 s (16 k-points) to 23 s (25 k-points, spin-polarised) on 4 vCPUs (Intel Xeon), summing to 63 s.", "r²SCAN+rVV10 relaxation, 5 runs (10 atoms): from 12 s (98 k-points, 2 steps) to 23 s (25 k-points, 10 steps) on 16 vCPUs (Intel Xeon), summing to 88 s.", "r²SCAN+rVV10 relaxation, 2 runs (10 atoms, 16 k-points): 21 s (2 steps) and 33 s (5 steps) on 4 vCPUs (Intel Xeon).", "r²SCAN+rVV10 single point with band energies (10 atoms, 3×3×3 k-mesh, bands at 43 k-points): 16 s on 16 vCPUs (Intel Xeon).", "r²SCAN+rVV10 single point with band energies (10 atoms, 3×3×3 k-mesh, bands at 3 k-points): 24 s on 4 vCPUs (Intel Xeon).", "r²SCAN+rVV10+SOC single point with band energies, 2 runs (10 atoms, 16 k-points): 11 s (bands at 7 k-points) and 12 s (with a search for the band edges over many further k-points) on 16 vCPUs (Intel Xeon).", "Together these used 44 vCPU-minutes."]}}